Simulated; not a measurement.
{"material": "amorphous SiO₂/largely crystalline HfO₂ with an oxide layer of 50% Gd and 50% Ge", "family": "dipole layers between amorphous silica and largely crystalline hafnia", "design": {"dopant": "Ge", "codopant": "Gd", "share": 50}, "added_cations_1e14_per_cm2": {"Gd": 3.63, "Ge": 3.63}, "method": "Learned potentials made this structure. NEP89 quenched the two films, and PET-MAD relaxed them, and then, with every mass set to 25 u, melted the middle of the stack at 5000 K, held it at 3200 K for 4.5 ps, cooled it to 1400 K in 9 ps and then to 100 K, and relaxed it. r²SCAN in VASP at 420 eV (PAW, Γ point, dipole correction) then relaxed it for up to 12 steps, towards 0.12 eV/Å. Atoms tagged 0 stayed where the potentials put them, and those tagged 2 moved as one body. A threshold shift is the vacuum step of a blank, which is the same stack with a layer of HfO₂, less this stack's. The learned potential is poor for open 4f shells, so it melted Y in place of Gd, and only the DFT relaxation tells the two apart. There Gd is trivalent, with its 4f electrons held in the core, so their levels are left out of the gap. Our DFT code has no PAW file of Eu, Gd or Yb with 4f in the core, so VASP calculated these cells. The undoped ones are our DFT code's.", "check_against_measurements": "This method missed its check: for six elements, differences between mean shifts were 0.32 V off, where 0.25 was allowed and predicting no change gives 0.44. That supports a large change's direction, and not its size. The other quantities are unchecked. Measured with Gd alone, in other stacks: about −0.35 V from a cap of unknown dose, though +0.11 V without the gate's silicon overlayer (Caraveo-Frescas et al., Applied Physics Letters, 2012). No measured shift was compared for Ge.", "limits": "There is no silicon channel, gate metal or fixed charge, and the layer was put at the interface by hand. The potentials have no explicit long-range electrostatics. PET-MAD's energies favour large dipoles more than r²SCAN's do, so it probably exaggerates differences between layers. The slab's free faces can set its gap. The melt's height is fixed by an assumed volume for each oxide, which the added thickness mostly repeats.", "note": "This is one small glass. Its step scatters from glass to glass by 0.6 to 1.2 V, depending on the layer, so only the mean of many is a prediction. A state's shares are of its weight inside VASP's PAW spheres, and another division would give other shares.", "zero_of_the_shifts": "The blank only adds HfO₂ to HfO₂, which should shift nothing, yet its vacuum step lies 0.26 ± 0.05 V from that of the stack with no layer, for an unknown cause. So the zero of these shifts is unsure by about that much, and those from the blank were mostly more negative than the measured ones.", "threshold_shift_of_all_cells_V": {"mean": -0.28, "standard_error": 0.069, "cells": 125, "mean_from_the_stack_with_no_layer": -0.024}, "left_out_of_the_mean_because": "the gap was under 0.2 eV", "r2SCAN": {"vacuum_step_hafnia_less_silica_eV": -2.224, "slab_gap_eV": 0.031, "highest_filled_state_shares": {"Si": 0.01, "O": 0.99, "Hf": 0.0, "Ge": 0.0, "Gd": 0.0}, "lowest_empty_state_shares": {"Si": 0.02, "O": 0.46, "Hf": 0.06, "Ge": 0.45, "Gd": 0.01}, "threshold_shift_V": 0.684, "largest_force_left_eV_per_angstrom": 0.724, "dopants": {"Gd": {"effective_coordination_number": 5.65, "oxygen_bond_angstrom": 2.352, "share_of_its_oxygens_on_Si": 0.38, "share_of_its_oxygens_on_Hf": 0.69}, "Ge": {"effective_coordination_number": 4.03, "oxygen_bond_angstrom": 1.807, "share_of_its_oxygens_on_Si": 0.33, "share_of_its_oxygens_on_Hf": 0.53}}, "Si_O_Si_bridges": 41, "oxygens_on_one_Si": 14, "O_O_bonds": 0}, "structure_from_the_learned_potentials": {"cell_angstrom": [10.5, 10.5, 30.0], "elements": "Si O Si O O O O Si Si Si O Si Si O O O O O Si O O O Si Si O O Si O O Si Si O Si O O O O O Si O O Si O O O O O Si Si O O O O Si Si O O O O O O Si Si O O O O Si O Si O O O Hf Hf O Hf Hf O Hf Hf O O O O O O O O O Hf Hf Hf O O O O O O O Hf Hf Hf Hf O O O O Hf O O O Hf O O Hf O O O O O Hf O O O O O Hf O O O O Hf O Hf Hf Hf Hf O O O O O Hf O O O Ge O O O Ge Gd Gd O O Gd Ge O O O O O Gd O Ge", "tags": "1111100100001101100111010101011000010011100001010010110000011100101110112221112112112111112221111212111212121111121222121121221211121111121112211111111111111111111111", "positions_angstrom": [[4.58, 7.787, 11.565], [8.178, 9.785, 12.725], [1.945, 4.174, 10.848], [9.303, 3.724, 13.598], [7.301, 0.185, 10.3], [4.228, 0.771, 6.321], [3.615, 0.023, 8.676], [10.241, 6.101, 10.462], [8.544, 1.323, 6.437], [1.654, 8.799, 6.941], [7.317, 7.693, 6.418], [6.32, 3.353, 6.473], [8.415, 2.891, 14.67], [7.71, 3.468, 9.684], [10.498, 6.438, 8.862], [10.088, 7.3, 11.588], [9.136, 5.026, 10.977], [3.289, 8.769, 6.772], [4.272, 9.977, 7.29], [6.011, 8.651, 11.664], [0.388, 0.959, 12.592], [4.544, 6.567, 12.703], [1.027, 1.058, 6.152], [6.143, 3.35, 9.388], [3.034, 5.487, 8.338], [5.426, 2.475, 10.565], [7.544, 6.204, 7.061], [9.589, 6.9, 14.283], [8.376, 9.32, 8.301], [5.949, 2.334, 12.088], [8.579, 3.51, 11.028], [3.107, 3.1, 7.447], [0.102, 6.146, 7.282], [7.594, 2.522, 5.888], [7.888, 10.376, 6.021], [9.837, 2.495, 10.819], [9.104, 5.886, 6.754], [1.35, 9.315, 8.483], [1.728, 1.922, 13.07], [9.802, 10.483, 10.206], [1.156, 5.547, 10.988], [2.081, 4.222, 7.982], [1.308, 1.248, 7.758], [0.946, 4.78, 6.975], [2.177, 1.953, 5.374], [1.607, 3.26, 12.156], [8.712, 1.345, 8.081], [6.896, 10.019, 11.732], [7.343, 9.203, 7.021], [6.665, 4.953, 6.48], [5.022, 3.212, 13.078], [1.139, 9.95, 5.894], [5.926, 0.685, 12.478], [4.078, 5.552, 9.61], [8.544, 0.18, 9.205], [5.803, 9.532, 7.413], [6.145, 2.661, 7.951], [0.892, 7.412, 6.633], [7.179, 6.339, 8.64], [7.501, 2.862, 12.115], [1.51, 3.597, 9.392], [0.154, 1.123, 10.927], [2.012, 0.276, 8.869], [4.918, 3.121, 5.636], [3.48, 4.633, 10.836], [10.025, 1.533, 5.792], [1.644, 0.922, 10.317], [0.22, 7.365, 13.088], [5.409, 4.762, 9.253], [3.613, 2.255, 6.147], [4.373, 7.063, 10.126], [3.456, 8.809, 12.036], [2.126, 9.696, 22.777], [9.132, 8.025, 23.907], [0.393, 5.588, 22.299], [0.382, 3.796, 21.178], [9.251, 2.63, 21.666], [9.642, 10.168, 13.954], [9.141, 4.599, 22.804], [3.564, 4.004, 19.291], [5.672, 7.277, 19.696], [7.382, 6.78, 24.035], [8.915, 1.989, 19.712], [5.475, 3.309, 19.674], [5.63, 1.633, 23.482], [9.906, 9.155, 15.871], [8.244, 0.553, 17.642], [1.865, 9.592, 19.899], [2.008, 8.042, 17.874], [6.78, 2.754, 14.952], [3.873, 0.297, 23.314], [7.374, 0.297, 23.326], [5.629, 8.033, 23.901], [5.711, 5.207, 15.425], [3.804, 3.661, 21.429], [3.222, 0.256, 17.703], [5.682, 0.476, 18.937], [3.884, 9.219, 24.617], [7.291, 2.894, 17.687], [9.132, 1.629, 23.497], [9.415, 2.415, 17.689], [2.279, 1.553, 16.355], [3.566, 8.897, 16.594], [3.893, 5.592, 22.297], [2.069, 5.405, 19.235], [2.131, 1.633, 23.479], [2.603, 2.264, 19.617], [2.121, 7.126, 22.1], [7.279, 4.137, 19.16], [4.012, 1.105, 21.451], [7.248, 1.102, 21.436], [7.104, 8.657, 19.734], [1.998, 2.655, 21.712], [5.643, 4.605, 22.794], [7.471, 6.128, 20.33], [0.372, 0.295, 23.324], [5.623, 7.125, 22.095], [3.882, 6.778, 24.038], [6.343, 5.717, 18.28], [0.378, 9.215, 24.626], [4.181, 8.651, 19.89], [7.648, 0.213, 19.531], [7.372, 9.218, 24.626], [0.295, 6.748, 20.164], [2.142, 4.603, 22.796], [0.383, 6.774, 24.044], [7.44, 3.682, 21.243], [7.397, 5.589, 22.297], [0.514, 1.125, 17.303], [5.122, 9.897, 15.794], [0.978, 3.661, 17.185], [5.631, 9.698, 22.765], [3.642, 0.167, 19.661], [9.438, 9.512, 19.747], [0.442, 5.35, 18.128], [8.974, 7.616, 20.002], [5.632, 2.725, 21.745], [2.128, 8.028, 23.906], [3.284, 4.708, 14.537], [9.3, 4.368, 18.713], [0.394, 1.3, 21.564], [9.135, 7.122, 22.099], [9.126, 9.692, 22.78], [2.342, 7.572, 19.875], [3.089, 1.193, 12.908], [0.578, 8.886, 13.388], [2.42, 10.315, 15.401], [4.939, 3.675, 14.769], [3.428, 7.713, 14.978], [4.756, 7.394, 17.557], [9.504, 7.262, 17.825], [9.924, 7.416, 15.998], [4.004, 10.022, 13.68], [0.505, 4.399, 14.795], [3.989, 4.538, 17.449], [4.239, 2.362, 15.816], [0.383, 9.654, 18.124], [3.261, 6.344, 13.875], [8.881, 1.302, 14.73], [1.477, 6.329, 13.475], [1.401, 2.333, 14.616], [4.106, 6.019, 20.28], [0.621, 6.146, 16.238], [6.138, 1.19, 16.73], [9.174, 3.535, 16.0], [5.133, 5.742, 16.978]]}, "structure_after_r2SCAN": {"cell_angstrom": [10.5, 10.5, 30.0], "elements": "Si O Si O O O O Si Si Si O Si Si O O O O O Si O O O Si Si O O Si O O Si Si O Si O O O O O Si O O Si O O O O O Si Si O O O O Si Si O O O O O O Si Si O O O O Si O Si O O O Hf Hf O Hf Hf O Hf Hf O O O O O O O O O Hf Hf Hf O O O O O O O Hf Hf Hf Hf O O O O Hf O O O Hf O O Hf O O O O O Hf O O O O O Hf O O O O Hf O Hf Hf Hf Hf O O O O O Hf O O O Ge O O O Ge Gd Gd O O Gd Ge O O O O O Gd O Ge", "tags": "1111100100001101100111010101011000010011100001010010110000011100101110112221112112112111112221111212111212121111121222121121221211121111121112211111111111111111111111", "positions_angstrom": [[4.656, 7.835, 11.45], [8.235, 9.93, 12.639], [2.016, 4.286, 10.834], [9.456, 3.912, 13.319], [7.254, 0.233, 10.223], [4.228, 0.771, 6.321], [3.615, 0.023, 8.676], [10.208, 6.203, 10.45], [8.544, 1.323, 6.437], [1.654, 8.799, 6.941], [7.317, 7.693, 6.418], [6.32, 3.353, 6.473], [8.608, 3.118, 14.455], [7.724, 3.513, 9.73], [10.498, 6.438, 8.862], [10.223, 7.502, 11.44], [9.003, 5.243, 10.944], [3.289, 8.769, 6.772], [4.272, 9.977, 7.29], [5.988, 8.817, 11.748], [0.431, 1.194, 12.572], [4.728, 6.618, 12.578], [1.027, 1.058, 6.152], [6.177, 3.413, 9.359], [3.034, 5.487, 8.338], [5.416, 2.624, 10.57], [7.544, 6.204, 7.061], [9.81, 7.093, 14.062], [8.376, 9.32, 8.301], [5.963, 2.465, 12.073], [8.605, 3.675, 11.087], [3.107, 3.1, 7.447], [0.102, 6.146, 7.282], [7.594, 2.522, 5.888], [7.888, 10.376, 6.021], [9.889, 2.69, 10.82], [9.104, 5.886, 6.754], [1.35, 9.315, 8.483], [1.835, 2.04, 13.04], [9.773, 10.631, 10.254], [1.037, 5.515, 11.048], [2.081, 4.222, 7.982], [1.308, 1.248, 7.758], [0.946, 4.78, 6.975], [2.177, 1.953, 5.374], [1.802, 3.398, 12.175], [8.712, 1.345, 8.081], [6.927, 10.145, 11.701], [7.343, 9.203, 7.021], [6.665, 4.953, 6.48], [5.069, 3.321, 13.1], [1.139, 9.95, 5.894], [5.961, 0.817, 12.424], [4.149, 5.655, 9.524], [8.544, 0.18, 9.205], [5.803, 9.532, 7.413], [6.145, 2.661, 7.951], [0.892, 7.412, 6.633], [7.179, 6.339, 8.64], [7.519, 2.971, 12.145], [1.577, 3.626, 9.42], [0.166, 1.291, 10.898], [2.012, 0.276, 8.869], [4.918, 3.121, 5.636], [3.51, 4.866, 10.814], [10.025, 1.533, 5.792], [1.636, 0.986, 10.284], [0.413, 7.627, 12.91], [5.43, 4.804, 9.139], [3.613, 2.255, 6.147], [4.549, 7.165, 9.984], [3.413, 8.721, 11.926], [2.685, 10.154, 22.666], [9.691, 8.482, 23.797], [0.952, 6.046, 22.188], [0.937, 4.237, 21.096], [9.78, 3.056, 21.531], [9.719, 10.356, 13.831], [9.701, 5.056, 22.694], [4.081, 4.43, 19.212], [6.196, 7.705, 19.5], [7.942, 7.237, 23.925], [9.471, 2.428, 19.588], [6.011, 3.783, 19.621], [6.189, 2.09, 23.371], [10.04, 9.412, 15.681], [8.748, 0.896, 17.537], [2.39, 9.973, 19.804], [2.416, 8.349, 17.799], [7.005, 3.208, 14.909], [4.432, 0.754, 23.204], [7.933, 0.754, 23.215], [6.189, 8.49, 23.79], [5.931, 5.624, 15.183], [4.359, 4.101, 21.364], [3.663, 0.537, 17.586], [6.163, 0.903, 18.8], [4.444, 9.676, 24.507], [7.777, 3.259, 17.603], [9.692, 2.086, 23.387], [9.932, 2.884, 17.555], [2.68, 1.784, 16.212], [3.911, 9.188, 16.491], [4.452, 6.049, 22.187], [2.62, 5.814, 19.031], [2.691, 2.09, 23.369], [3.151, 2.687, 19.55], [2.68, 7.583, 21.99], [7.78, 4.561, 18.997], [4.598, 1.511, 21.331], [7.855, 1.566, 21.349], [7.622, 9.085, 19.468], [2.528, 3.094, 21.608], [6.202, 5.063, 22.684], [7.956, 6.603, 20.213], [0.931, 0.752, 23.214], [6.182, 7.582, 21.984], [4.441, 7.235, 23.928], [6.977, 6.182, 18.026], [0.937, 9.672, 24.515], [4.716, 9.069, 19.752], [8.149, 0.661, 19.402], [7.931, 9.675, 24.515], [0.818, 7.109, 20.117], [2.701, 5.06, 22.685], [0.942, 7.231, 23.934], [8.008, 4.153, 21.132], [7.957, 6.046, 22.186], [0.981, 1.522, 17.206], [5.457, 10.135, 15.629], [1.3, 4.12, 17.106], [6.19, 10.155, 22.655], [4.175, 0.569, 19.526], [9.927, 9.984, 19.724], [0.9, 5.841, 18.028], [9.477, 8.079, 19.908], [6.184, 3.186, 21.623], [2.688, 8.486, 23.795], [3.462, 4.96, 14.534], [9.757, 4.862, 18.579], [0.954, 1.748, 21.463], [9.694, 7.579, 21.989], [9.685, 10.15, 22.669], [2.853, 7.989, 19.773], [3.121, 1.198, 12.809], [0.674, 9.181, 13.156], [2.667, 10.479, 15.362], [5.172, 3.984, 14.743], [3.757, 7.951, 14.865], [5.214, 7.758, 17.448], [10.007, 7.754, 17.899], [9.936, 7.635, 15.842], [4.13, 10.033, 13.507], [0.731, 4.698, 14.538], [4.619, 4.852, 17.392], [4.53, 2.667, 15.801], [0.77, 10.022, 17.981], [3.474, 6.568, 13.798], [8.805, 1.476, 14.53], [1.716, 6.649, 13.339], [1.622, 2.528, 14.577], [4.676, 6.437, 20.172], [0.764, 6.464, 16.086], [6.703, 1.394, 16.49], [9.579, 3.615, 15.724], [5.64, 6.126, 16.831]]}, "run_times": ["melt and quench of 2 cells with the learned potential PET-MAD, 64 runs (166 atoms): 2,104 to 4,694 s each on 4 vCPUs (AMD EPYC, Intel Xeon).", "r²SCAN relaxation in VASP, 128 runs (166 atoms): 551 to 18,823 s each on 16 vCPUs (AMD EPYC, Intel Xeon).", "HSE06 single point in VASP, 4 runs (166 atoms): 1,430 to 2,333 s each on 16 vCPUs (AMD EPYC, Intel Xeon)."]}